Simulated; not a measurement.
{"property": "binding of a point defect to a dislocation", "host": "SiC", "host_structure": "zinc-blende", "dislocation": "30° Shockley partial", "burgers_vector": "1/6⟨112⟩, 1.78 Å long", "line": "⟨110⟩", "glide_plane": "{111}", "core": "Si core", "form": "glide set, with its core atoms paired along the line", "defect": "C in place of Si", "series": ["Substitutes for Si, and its vacancy, at the 30° Shockley partial (Si core) in 3C-SiC, by defect", "C in place of Si at the dislocations of 3C-SiC, by dislocation"], "definition": "The defect's energy in the perfect crystal less that at its best place found at the core, each over the same cell without it, so that a positive value means attraction. The defect is defined by the atoms added and removed, and may take any shape. The main value has the Fermi level at the middle of each method's own gap, and on each side the charge that HSE06 makes stable there, among those found. The cores' own bands keep their filling.", "cell": "A periodic cell of 576 atoms, 12.3 Å long along the line, has two straight dislocations of opposite sign, joined by a ribbon of intrinsic stacking fault. Each lies 15 Å from the nearest other, and the cell was strained to cancel its mean stress, except along the line. The two cores are chemically unlike. One dislocation takes the defect.", "method": "Plane-wave PAW DFT in our DFT code, at 0 K, with no vibrations or spin–orbit coupling. Every run has a cutoff of 330 eV (the middle of its fade, and below the program's default for many elements) and Gaussian smearing of 0.01 eV. r²SCAN relaxed the structures, at its own lattice. The values in HSE06 and a dielectric-dependent r²SCAN hybrid (15.3% exact exchange, which is 1/ε∞ in r²SCAN) are single points on those. Each supercell's energy follows our DFT code's search for lower electronic states, magnetic ones included. The reference is a perfect supercell of 576 atoms with the same length along the line. Forces are under 0.02 eV/Å, at the k-point (¼, ¼, ¼). Charged cells have Kumagai and Oba's correction, with r²SCAN's static permittivity (a mean of 9.8), and the two cells are aligned by the potential at the atoms farthest from the cores. A charge counts only where our own test finds its carriers bound to the defect, and not spread through the cell or along a core. A carrier that only a hybrid's own relaxation would trap is missed.", "search": "At the core the learned potential PET-MAD made 62 relaxations, from unlike sites and from random leaps. At each charge of the main search another learned potential relaxed 41 starts. DFT relaxed 23 structures: the lowest of those and some sites picked for their strain or bonding, and at other charges its own lowest and some with a bond opened. The perfect crystal was searched likewise, with 6 in DFT.", "known_errors": "This kind of calculation missed its small check against measurements. In Si, r²SCAN binds neutral O 44% and neutral B 90% more strongly than measured, and neutral Au 53% more weakly, though measurements average over sites. A weaker check of sites, mostly against images of nitride alloys, passed with 9 of 10: in eight cases in GaN, AlN and diamond (four from one experiment) r²SCAN puts the solute on the observed side of the core, as its size alone would, and in GaN it picks the dislocation that gathers more Al, but not the one that gathers more Mg. Binding energies in other hosts, and the charge levels, are unchecked. In 15 repeats, a cell with 1.8 times the atoms changed r²SCAN's binding by 0.025 eV (3%) on average, and by up to 0.08 eV (20%) for a charged dopant in GaAs. In 5, a longer line changed it by 0.016 eV (1%) on average. In 29 random cases, two searches from different seeds, one twice as wide and neither with exchanges of atoms, gave main values within 0.05 eV in 25. For a vacancy and an interstitial in SiC they differed by 0.6 and 0.7 eV (19 and 66%). In 6 cases the energy at some charge differed by over 0.1 eV, so the other charges and the levels are less sure. On 67 bindings in 14 semiconductors, r²SCAN in VASP differed by 0.024 eV (2%) on average, and at most by 0.18 eV (43%), for Cu in InP. That leaves out five in which VASP ended in another spin state, and those in which it gave no value. In 58 tests of r²SCAN, PBEsol and RPBE on small cells, these settings gave forces within 0.5% of those at 600 eV with the default cores.", "charge": {"at_the_core": 0, "in_the_perfect_crystal": 0}, "binding_energy_eV": {"r²SCAN": 1.64, "HSE06": 1.61, "dielectric-dependent r²SCAN hybrid": 1.69}, "agreement": "All find attraction. They span 0.08 eV, or 5% of their mean size.", "by_charge": {"+2": {"r²SCAN at the core": "3 C at 1.51–1.53 Å, 0.0 μB", "r²SCAN in the perfect crystal": "leaves holes in a band"}, "+1": {"r²SCAN at the core": "3 C at 1.54–1.57 Å, 1.0 μB", "r²SCAN in the perfect crystal": "not calculated"}, "0": {"r²SCAN at the core": "3 C + 1 Si at 1.61–2.13 Å, 0.0 μB", "r²SCAN in the perfect crystal": "4 C at 1.68 Å, 0.0 μB", "binding_eV": {"r²SCAN": 1.64, "HSE06": 1.61}}, "−2": {"r²SCAN at the core": "leaves electrons in a band", "r²SCAN in the perfect crystal": "leaves electrons in a band"}}, "charge_levels": {"about": "Transitions between the charges that count, in eV above the perfect crystal's valence edge, so with no shallow, hydrogen-like ones. HSE06 has only the charges that r²SCAN makes stable, or nearly so, in or near its gap, at the core or in the crystal. The core's are given only within the window in which the clean core stays neutral, as judged by the clean array's bands and by opening a bond to trap two carriers.", "r²SCAN": {"crystal's_gap": 1.72, "in_the_perfect_crystal": "none found", "window": [0.49, 1.72], "at_the_core": {"+2/0": 0.67}, "binding_eV_with_the_Fermi_level_at_the_window's_ends": [2.01, 1.64]}, "HSE06": {"crystal's_gap": 2.23, "in_the_perfect_crystal": "none found", "window": [0.77, 2.23], "at_the_core": {"+2/0": 0.99}, "binding_eV_with_the_Fermi_level_at_the_window's_ends": [2.06, 1.61]}}, "by_place": {"about": "r²SCAN's binding at each unlike place that it relaxed, with the charge 0 there and in the perfect crystal.", "columns": ["x from the core's middle (Å)", "y", "the clean site's volume (% over the crystal's)", "nearest atoms", "binding (eV)"], "rows": [[0.1, 0.6, 11.9, "3 C + 1 Si at 1.61–2.13 Å", 1.64], [0.1, 0.6, 11.1, "3 C + 1 Si at 1.62–2.13 Å", 1.64], [-0.8, 3.0, -4.6, "4 C at 1.62–1.69 Å", 0.65], [-7.9, 7.9, 0.1, "4 C at 1.67–1.69 Å", -0.01, "between the dislocations"]]}, "structures_in_r²SCAN": {"about": "Of the main states. Atoms are given in Å from the guest, with z along the line, and at the core y normal to {111}. The crystal's nearest neighbours are 1.89 Å apart. A Löwdin charge depends on its basis, and suits only a comparison of the two places.", "clean_core": {"period_ang": 6.16, "in_6.16_ang_of_line": {"rings_of_3_4_5_or_7_atoms": {"5": 3}, "atoms_without_their_four_usual_neighbours": {"Si bonded to 3 C and 1 Si": 2}}, "shortest_and_longest_bonds_ang": {"Si–C": [1.84, 2.0], "Si–Si": [2.37, 2.37]}, "least_and_greatest_bond_angle_deg": [91, 124]}, "at_the_core": {"ang_from_the_core's_middle": 0.6, "side": "the extra half-plane's (compressed)", "clean_site's_Voronoi_volume_percent_over_the_crystal's": 11.9, "clean_site's_neighbours": {"C": 3, "Si": 1}, "electron's_potential_energy_at_the_clean_site_over_the_far_atoms'_eV": 0.42, "nearest_atoms": "3 C + 1 Si at 1.61–2.13 Å", "ang_off_its_site": 0.1, "host_atoms_that_moved_over_0.3_bonds": 0, "Lowdin_charge_e": -0.14, "moment_added_to_the_cell_muB": 0.0, "atoms": ["C 0.00 0.00 0.00", "C -1.42 -0.75 -0.16", "C 0.02 1.57 -0.38", "C 1.39 -0.76 -0.64", "Si 0.07 -0.04 2.13", "Si 2.54 -0.24 0.81", "Si -0.84 2.36 1.12", "Si -2.49 -0.21 1.34", "Si 1.77 2.27 -0.53", "Si -2.39 -0.21 -1.72", "Si -1.34 -2.66 0.11", "C 1.67 -0.88 2.34", "Si -0.81 2.27 -1.92", "C 0.06 1.74 2.62", "Si 1.38 -2.69 -1.01", "C 2.66 1.66 0.97", "Si 2.45 -0.22 -2.21", "C -2.57 1.67 1.26", "C -1.49 -0.82 2.86"]}, "in_the_perfect_crystal": {"nearest_atoms": "4 C at 1.68 Å", "ang_off_its_site": 0.0, "host_atoms_that_moved_over_0.3_bonds": 0, "Lowdin_charge_e": 0.11, "moment_added_to_the_cell_muB": 0.0, "relaxation_volume_from_the_cell's_pressure_ang3": -9.7, "atoms": ["C 0.00 0.00 0.00", "C 0.00 1.68 0.00", "C -1.58 -0.56 0.00", "C 0.79 -0.56 1.37", "C 0.79 -0.56 -1.37", "Si -0.88 2.46 1.52", "Si -0.88 2.46 -1.52", "Si -2.61 0.01 1.52", "Si -2.61 0.01 -1.52", "Si 1.76 2.46 0.00", "Si -1.73 -2.48 0.00", "Si 2.63 0.01 1.50", "Si 2.63 0.01 -1.50", "Si 0.87 -2.48 1.50", "Si 0.87 -2.48 -1.50", "Si -0.01 0.01 3.03", "Si -0.01 0.01 -3.03"]}}, "run_times": ["r²SCAN relaxation of the host alone in the dipole's cell, with a search for lower electronic states, in our DFT code (576 atoms): 290 s on 16 vCPUs (AMD EPYC).", "a search of a defect's sites and shapes, with the learned potential PET-MAD, 2 runs (576 atoms): 166 to 223 s each on 16 vCPUs (AMD EPYC, Intel Xeon).", "r²SCAN relaxation of the defect in the dipole's cell, with a search for lower electronic states, in our DFT code, 22 runs (576 atoms): 18 to 39 s each on one H100.", "relaxations with a learned potential, and not DFT, 7 runs (576 atoms): 4 to 11 s each on one shared H100.", "r²SCAN relaxation of the defect in the dipole's cell, with a search for lower electronic states, in our DFT code (576 atoms): 776 s on 16 vCPUs (AMD EPYC 9755).", "r²SCAN relaxation of the host after the guest has left, in the dipole's cell, with a search for lower electronic states, in our DFT code (576 atoms): 20 s on one H100.", "HSE06 single point of the defect in the dipole's cell, with a search for lower electronic states, in our DFT code, 3 runs (576 atoms): 29 to 35 s each on one H100.", "HSE06 single point of the host alone in the dipole's cell, with a search for lower electronic states, in our DFT code (576 atoms): 27 s on one H200.", "r²SCAN relaxation of carriers that the clean core traps, in the dipole's cell, with a search for lower electronic states, in our DFT code, 2 runs (576 atoms): 298 to 303 s each on 16 vCPUs (AMD EPYC).", "HSE06 single point of carriers that the clean core traps, in the dipole's cell, with a search for lower electronic states, in our DFT code (576 atoms): 28 s on one H200.", "dielectric-dependent r²SCAN hybrid single point of the defect in the dipole's cell, with a search for lower electronic states, in our DFT code (576 atoms): 39 s on one H100.", "dielectric-dependent r²SCAN hybrid single point of the host alone in the dipole's cell, with a search for lower electronic states, in our DFT code (576 atoms): 38 s on one H200.", "r²SCAN relaxation of the host alone in the perfect supercell, with a search for lower electronic states, in our DFT code (576 atoms): 245 s on 16 vCPUs (AMD EPYC).", "r²SCAN relaxation of the defect in the perfect supercell, with a search for lower electronic states, in our DFT code, 6 runs (576 atoms): 17 to 28 s each on one H100.", "HSE06 single point of the defect in the perfect supercell, with a search for lower electronic states, in our DFT code (576 atoms): 29 s on one H100.", "HSE06 single point of the host alone in the perfect supercell, with a search for lower electronic states, in our DFT code (576 atoms): 29 s on one H200.", "dielectric-dependent r²SCAN hybrid single point of the defect in the perfect supercell, with a search for lower electronic states, in our DFT code (576 atoms): 39 s on one H100.", "dielectric-dependent r²SCAN hybrid single point of the host alone in the perfect supercell, with a search for lower electronic states, in our DFT code (576 atoms): 36 s on one H200."]}